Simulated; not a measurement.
{"formula": "AgSc(CO3)2", "space_group": "C2/c", "property": "lattice thermal conductivity", "of": {"temperature_K": 600}, "method": {"name": "the phonons' Boltzmann equation with three-phonon, four-phonon and isotope scattering, and wave-like tunnelling between branches, on forces from r²SCAN", "program": "The DFT code, phono3py 4.13 and FourPhonon 1.3, with our own scripts for the force constants", "known_error": "In our tests near 300 K, some in PBEsol, crystals that were too anharmonic for this method or had imaginary modes came out at 0.3 to 4 times the measured value."}, "notes": ["The crystal is taken as perfectly ordered, and any mixing of its elements on one kind of site, as in a solid solution, would usually lower the conductivity, and greatly if their masses differ widely.", "An element's sites are numbered in the order in which the structure lists them.", "Wavevectors q are in the reciprocal axes of the conventional cell.", "The remaining notes are on the crystal's structure and ground state.", "r²SCAN puts Cu's and Ag's filled d levels too high, so such a compound's gap is typically 0.8 to 1.5 eV too narrow, and can close."], "caution": "Some of these results are doubtful; see the notes after them.", "values": {"conductivity_W_per_m_K": null}, "structure": {"cell": {"a": 9.02, "b": 8.055, "c": 6.825, "beta": 117.05}, "sites": [["Ag", "4e", 0, 0.0725, 0.25], ["Sc", "4e", 0, 0.5793, 0.25], ["C", "8f", 0.2346, 0.357, 0.2672], ["O", "8f", 0.0846, 0.3755, 0.1069], ["O", "8f", 0.1589, 0.2325, 0.7514], ["O", "8f", 0.2388, 0.0584, 0.5602]], "relaxed_in": "r²SCAN", "starting_structure": "a calculated one from the Alexandria database"}, "ground_state": {"method": "r²SCAN", "program": "dft", "energy_above_hull_meV_per_atom": 34, "magnetic_order": "none"}, "notes_on_the_results": {"notes": ["The conductivity isn't settled, since the calculation gives its phonons a mean width of 22.9% of their frequencies, counting none as over 100%, which is too wide for the method, whose limit is 8%. That width may be the method's error, since the crystal has stiff bonds, with phonons up to 1651 cm⁻¹, and where such bonds swing, as in a molecular ion, this method can overstate four-phonon scattering. Without four-phonon scattering, whose calculated rates are unsure once they are so high, the mean width would be 7.8%. The fitted force constants give no imaginary phonon.", "The solution itself came to 1.09 W/(m K), as a mean over directions. That and the figures below may be far off, and count as no values. In our tests, crystals that were too anharmonic mostly came out at 0.4 to 0.9 times their measured conductivities, but CuI at 4 times. The force constants were fitted to the forces in 70 randomly displaced supercells, with Born charges found by perturbation theory with r²SCAN.", "By direction, the solution came to 1.20 W/(m K) along a, 0.90 along b and 1.06 along c, and its principal values are 0.90, 1.05 and 1.32. The lowest lies along b.", "The heat capacity is 3.11 MJ/(m³ K). In displacements as large as classical thermal motion's, the cubic forces are 19% of the harmonic ones. The strongest bonds set that figure, which says little of a loosely held atom. Over all the modes, most of which carry little heat, the phonons' widths are on average 22.9% of their frequencies, and would be 7.8% without four-phonon scattering. Four-phonon collisions make 51% of the scattering of those that carry the heat.", "Half of the heat is carried by phonons below 143 cm⁻¹, and nine tenths below 395, in a spectrum that reaches 1651 and whose widest gap runs from 808 to 1114. Half is carried by free paths of over 0.37 nm, in modes that hold 6.2% of the heat capacity. Half is carried by phonons that are faster than 2.2 km/s, and half by those that live longer than 0.16 ps. These medians follow whichever modes still carry the heat, so more scattering can raise them.", "By frequency, in steps of 100 cm⁻¹ from zero, the shares of the heat are 43, 16, 17, 15, 3, 0, 1 and 2%, with 4% above 800. By branch, counted from the lowest at each wavevector, the first 6 carry 9, 16, 2, 6, 5 and 3%, and the other 54 together 60%.", "These are the 8 modes with the largest shares of the heat on this mesh of 350 wavevectors, each with its number of equivalent wavevectors, its frequency, speed and lifetime, and their joint share: branch 2 at q = (0, 0, 1/7), ×2, 24 cm⁻¹, 3.2 km/s, 5.5 ps, 3.7%; branch 4 at q = (0, 0, 1/7), ×2, 52 cm⁻¹, 5.4 km/s, 1.1 ps, 2.2%; branch 2 at q = (0, 1/5, 1/7), ×4, 38 cm⁻¹, 3.5 km/s, 1.0 ps, 1.6%; branch 2 at q = (1/5, 1/5, −1/7), ×4, 27 cm⁻¹, 2.8 km/s, 1.3 ps, 1.3%; branch 2 at q = (1/5, 0, −1/7), ×2, 29 cm⁻¹, 3.2 km/s, 1.8 ps, 1.3%; branch 2 at q = (1/5, 0, 0), ×2, 31 cm⁻¹, 3.2 km/s, 1.6 ps, 1.2%; branch 4 at q = (1/5, 0, 0), ×2, 55 cm⁻¹, 4.5 km/s, 0.71 ps, 1.0%; branch 4 at q = (0, 1/5, 1/7), ×4, 54 cm⁻¹, 3.4 km/s, 0.65 ps, 0.9%. The modes nearest Γ also stand for the longer waves that the mesh misses, so their shares, and those of the lowest frequencies, depend on the mesh. The four-phonon rates are sampled at random, so the lifetime and share of a mode that is scattered mostly that way can be far off.", "It would be 39% higher without four-phonon scattering, the same with one isotope of each element, and the same by relaxation times, which treat every collision as resisting the flow. Tunnelling between modes gives 76% of it, or 0.83 W/(m K), which is left out of the shares of the heat above. In grains of 100 nm, whose walls scatter every phonon, it is 1.09 W/(m K), or 100% as much. That includes 0.83 W/(m K) of tunnelling, which was calculated again with the walls' scattering added to the modes' widths. Of the heat in those grains, tunnelling aside, half is carried below 147 cm⁻¹ and nine tenths below 396, and the lowest three branches carry 26%. With tunnelling, the conductivity within such a grain is 1.20 W/(m K) along a, 0.90 along b and 1.05 along c. Tunnelling isn't calculated again for the mean values without four-phonon scattering and with one isotope of each element, but is held at 0.83 W/(m K).", "By the fitted force constants, the lowest optical mode at Γ is 47 cm⁻¹, with 81% of its kinetic energy on Ag and 17% on O (10% on O2); and the lowest mode of the waves that double the cell, at q = (1/2, 1/2, 0), is 41 cm⁻¹, with 45% of its kinetic energy on Ag, 31% on O (17% on O1) and 18% on Sc. A mode can be low because its atoms are heavy, so these shares needn't show which atom is held most loosely.", "At 600 K its phonons are strongly damped. Heat then also shifts their frequencies, which is left out, and can change the value by a third or more. The widths and the four-phonon share may be too high, and the conductivity too low, since the crystal has stiff bonds, with phonons up to 1651 cm⁻¹, and where such bonds swing, as in a molecular ion, this method can overstate four-phonon scattering.", "A separate calculation of its harmonic spectrum, by frozen waves, found no imaginary mode at its own wavevectors.", "The remaining notes are on the crystal's structure and ground state.", "The crystal lies 34 meV per atom above another structure of this formula, one from our own calculations in space group R-3."]}, "run_times": {"this_property": ["Drawing of randomly displaced supercells: 2 s on 4 vCPUs (AMD EPYC).", "r²SCAN single point, 62 runs: from 6 s (60 atoms, 2×2×2 k-mesh) to 21 s (100 atoms, 9 k-points) on 16 vCPUs, summing to 11 min.", "r²SCAN single point, 12 runs: from 13 s (60 atoms, 4 k-points) to 22 s (100 atoms, 2 k-points) on 4 vCPUs (AMD EPYC), summing to 3.2 min.", "r²SCAN DFPT permittivity and Born charges with their ground state (20 atoms, 45 k-points, further k-points of its own for the field's response): 12 s on 16 vCPUs (AMD EPYC).", "phono3py and FourPhonon, phonon Boltzmann transport with three-phonon scattering and randomly sampled four-phonon processes, after a fit of force constants to given forces (20 atoms, 350 three-phonon q-points): 5.2 min on 16 vCPUs (Intel Xeon).", "Together these used 4.7 vCPU-hours."]}}